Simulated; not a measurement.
{"formula": "NaClO3", "space_group": "P2_13", "property": "relaxed structure and ground state", "method": {"name": "PBE+D3", "program": "dft", "in_general": "The crystal is relaxed with density functional theory in a plane-wave PAW code, using PBE+D3, with spin. That is PBE, a GGA functional, with the D3(BJ) correction for dispersion forces. DFT starts from a learned potential's guess (PET-MAD or PET-OMat) where that lies near the starting structure, and from the starting structure too where the guess goes far. A few collinear magnetic orders are tried wherever a moment survives, and the relaxation keeps the starting symmetry unless such an order lowers it. All this is at 0 K, for perfectly ordered crystals, without zero-point energy, spin–orbit coupling or a Hubbard U."}, "structure": {"cell": {"a": 6.585}, "sites": [["Na", "4a", 0.0685, 0.0685, 0.0685], ["Cl", "4a", 0.4161, 0.4161, 0.4161], ["O", "12b", 0.0009, 0.1992, 0.4045]], "relaxed_in": "PBE+D3", "starting_structure": "a measured one from the Crystallography Open Database", "before_relaxation": {"space_group": "P2_13", "cell": {"a": 6.57}, "sites": [["Na", "4a", 0.064, 0.064, 0.064], ["Cl", "4a", 0.417, 0.417, 0.417], ["O", "12b", 0, 0.197, 0.408]]}}, "values": {"volume_Å3_per_atom": 14.28, "density_g_per_cm3": 2.48, "formation_energy_eV_per_atom": -0.746, "band_gap_eV": 5.57, "least_direct_gap_eV": 5.57, "magnetic_order": "none"}, "measured": ["Measured at an unlisted temperature: a = 6.570 Å (Zeitschrift für Kristallographie 71, 517, 1929; COD 1010216). Cells that old were often given in kX units, and so may be 0.2% too short. The relaxed volume is 0.7% larger. In the measured cell, the relaxed fractional coordinates put every atom within 0.06 Å of its measured place."], "notes_on_the_results": {"notes": ["Relaxed NaClO₃: space group P2_13, 20 atoms in the primitive cell, 14.28 Å³ per atom, 2.48 g/cm³", "Neighbours: Na has 6 O (3 at 2.42 and 3 at 2.48 Å) [NaO₆ octahedron, angles 84 to 104°]. Cl has 3 O at 1.51 Å. O has 1 Cl at 1.51 Å and 2 Na at 2.42 and 2.48 Å.", "Formation energy: −0.746 eV per atom, from bcc Na (space group Im-3m), Cl₂ molecules and O₂ molecules.", "Magnetism: no moments survive from a start with parallel spins.", "Band gap (PBE+D3): 5.57 eV, direct, at a point near k = (0.4, 0, 0). Here k is in the reciprocal axes of the conventional cell."]}, "run_times": {"this_calculation": ["PBE+D3 single point, 2 runs (20 atoms): 8 s (32 k-points, spin-polarised) and 8 s (128 k-points) on 4 vCPUs (Intel Xeon).", "PBE+D3 relaxation (20 atoms, 32 k-points, 5 steps): 20 s on 4 vCPUs (Intel Xeon).", "PBE+D3 single point with band energies, 2 runs (20 atoms, 32 k-points): 9 s (bands at 13 k-points) and 16 s (bands at 33 k-points) on 4 vCPUs (Intel Xeon).", "s-dftd3, D3 dispersion energies at several volumes (20 atoms): 1 s on 4 vCPUs (AMD EPYC).", "Together these used 4.1 vCPU-minutes."]}}